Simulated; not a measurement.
{"formula": "Ti8CrBi2", "space_group": "Immm", "property": "altermagnetism and spin splitting", "method": {"name": "r²SCAN", "program": "dft", "known_error": "Its classing of a given order agreed with a second analysis for all 137 antiferromagnets in our tests, so it is as sure as the calculated order and structure."}, "notes": ["The values leave out spin–orbit coupling.", "The remaining notes are on the crystal's structure and ground state.", "r²SCAN puts the magnetic metals Cr, Fe and Co too low in energy beside many of their compounds, so one that has been made can seem unstable, most of all where that element is among its competing phases.", "r²SCAN can give a metal moments that are too large, or that the real one lacks, and can choose the wrong order."], "structure": {"cell": {"a": 4.782, "b": 6.232, "c": 13.398}, "sites": [["Ti", "4g", 0, 0.2546, 0], ["Ti", "4i", 0, 0, 0.1649], ["Ti", "8l", 0, 0.2352, 0.3804], ["Cr", "2b", 0, 0.5, 0.5], ["Bi", "4j", 0.5, 0, 0.3085]], "relaxed_in": "r²SCAN", "starting_structure": "a calculated one from the Alexandria database"}, "values": {"is_altermagnet": false, "largest_spin_moment_within_a_sphere_μB": 1.06}, "ground_state": {"method": "r²SCAN", "program": "dft", "energy_above_hull_meV_per_atom": 91, "magnetic_order": "antiferromagnetic"}, "notes_on_the_results": {"notes": ["In the calculated order, spins are parallel out to 4.42 Å, and opposed in all of the Ti2–Ti2 pairs at 4.54 Å and in none at 4.78 Å. That leaves out the Ti atoms with smaller moments. An element's sites are numbered as they come in the structure. The real crystal's pattern can be another.", "It isn't an altermagnet, since a translation takes one spin's atoms to the other's, which makes the two spins' bands the same at every k-point. None of the orders that were searched is one."]}}